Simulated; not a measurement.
{"property": "capture of carriers at a defect's level", "host": "α-quartz SiO₂", "formula": "SiO2", "space_group": "P3_221", "defect": "C on a site of O next to C on a site of O", "symbol": "C_O–C_O", "level": "(-1/-2)", "method": "Every value is calculated by DFT, and not measured, in our plane-wave PAW DFT code. Each is under its method's name: the screened hybrid HSE06; DD-r²SCAN, which is r²SCAN with a share of 1/ε∞ = 0.417 of unscreened exact exchange; the middle-range hybrid HISS; or plain r²SCAN, whose gap is too narrow. The cell has 144 sites, on r²SCAN's lattice, with one mean-value k-point and smooth cutoffs centred on 510 eV (HSE06 and HISS) and 540 eV (DD-r²SCAN and r²SCAN). Each charge's start came from a search of many sites, shapes and spins in r²SCAN and HSE06, on an earlier build. HSE06 relaxed those starts. To find two states that a downhill path joins, one charge's structure is then given the other charge and relaxed. Each method relaxed both states at those spins, and followed each along the line through the minima, with closed shells kept unpolarised. Lower electronic states were searched for at both minima's structures, and not at the other points. The points take a looser SCF tolerance than the default, which moved a test's energy by under 0.2 meV. Where the carrier leaves its orbital on the defect, the difference of the two curves is extended as a straight line. Levels have Kumagai and Oba's correction (Phys. Rev. B 89, 195205), and count from that method's own band edges. The ions beyond the cell are added, as a second vibration that a point charge displaces, to the relaxation energies, Huang–Rhys factors, light, barriers and cross-sections. Cross-sections follow Alkauskas, Yan and Van de Walle (Phys. Rev. B 90, 075202), on each method's anharmonic curves. All take HSE06's electron–phonon coupling with the bands within 26 meV of the edge, uncorrected for the cell's charge, and a point charge's Sommerfeld factor at HSE06's harmonic mean mass. That analysis is by our own code. There is no spin–orbit coupling, dispersion term, vibrational entropy or narrowing of the gap by vibrations.", "lab_check": {"result": "This kind missed most of the marks that were set before it was compared with measurements. Only its levels passed. The figures are HSE06's, mostly for Si, Ge and GaN, and no gate oxide or silicon nitride was checked.", "levels": "Passed in HSE06 and DD-r²SCAN, and missed in the other two. 55 of 57 were found, and missed by 0.13 eV on average (10% of the gap), and by up to 0.67. DD-r²SCAN's missed by 0.13, HISS's by 0.18 and r²SCAN's by 0.28. Differences within a host missed by 0.14 eV, which is 90% of their mean size, though those over 0.2 eV had the right sign in 93% of pairs. The only three in oxides (Ga₂O₃ and ZnO) were all about 0.4 eV too shallow (34 to 71% of their depth). HSE06's gaps of GaN and AlN are 8% too narrow, and the other hybrids' 5 to 16% too wide. Oxides' gaps may be further off.", "relaxation_energies": "Missed. 20 were too large by 0.17 eV on average (53% of the measured mean), as an offset and not a factor, and the other hybrids' were larger still. In GaN about 0.07 eV of that comes from how the measured ones are defined. Changes within a host were good to 28%, and those over 0.1 eV had the right sign in 96% of pairs. Ten phonon energies were 37% too low, largely as they leave out the ions beyond the cell.", "light": "Missed. All 16 energies were too low, by 0.45 eV on average (17%; DD-r²SCAN's missed by 12% and HISS's by 11%) and by up to 1.3 in ZnO, though changes over 0.2 eV within a host all had the right sign. Ten widths in GaN were within 11% on average, but their order was unreliable.", "cross_sections": "Missed badly. 30 of 44 got a value. The 16 that release under three times their relaxation energy were off by a median factor of 10, and by up to 10⁵. The other 14 were off by a median factor of about 6,000, and by up to 10¹⁰ or more, nearly all too low, as were all 7 at attractive centres.", "barriers": "Missed. The cross-sections' own had a value for only 11, which missed by 0.02 eV on average, or as much as their size. Of the 16 classical barriers on the curves, 8 were under 0.1 eV, and the rest were 0.12 to 2.3 eV. So a high barrier or a small cross-section here doesn't show that the real capture is slow."}, "known_error": "A random sample, of 69 levels of 25 defects, was repeated in HSE06 in a cell about twice as large, at one k-point. In gaps over 2 eV the levels moved by 0.3% of the gap on average, the relaxation energies by 1.5% of their mean and the barriers by 5% of theirs. In narrower gaps those were 1.3%, 7% and 27%, the last mostly in a few cases. Cross-sections typically moved under twofold, but at worst by over 10⁵ (in Ge). By the later, fuller set of those repeats, about one in nine distances between the minima, and one in seven Huang–Rhys factors, moved by 10% or more. Searching 26 crossings in all coordinates changed their barriers by about 20% of their mean, and lowered 5 by over 0.1 eV. In a small cell, VASP's HSE06 repeated 172 sums of the two relaxation energies to 0.3% of their mean in the wider gaps, and to 0.5% in the narrower. In one more it ended in another electronic state, and was 55% higher. A barrier that rests on an extended curve is rough. Searching 61 defects again, with three times the random moves, found a lower state at 7 of their 183 stable charges (4%).", "definitions": "Q is the mass-weighted distance along the straight line from the higher charge's minimum (x = 0) to the lower's (x = 1). A charge's relaxation energy is its energy at the other's structure above its own minimum. Its phonon energy is from the cell's curvature along Q about that minimum, and its Huang–Rhys factor counts the phonons in its relaxation. A barrier on the curves is the least classical energy at which the two states meet, with the carrier at its band's edge. Tunnelling or a crossing off the line can make a real activation energy far lower, and a repulsive centre's field adds to it. Marcus's is (released − λ)²/4λ, for the mean relaxation energy λ, where the two are within twofold. A capture is inverted if it releases more than the final charge's relaxation energy. Light's energies are vertical ones, between the level and that band's edge. They're given where they lie in the gap and both charges keep the carrier on the defect, and don't show that it glows. A width is at half height, for a Gaussian. It takes one vibration along the line for all those in the cell, and so is narrower than they would give wherever soft and stiff ones both take part. A cross-section is for direct capture by many phonons alone, into one final structure, and is the coefficient over √(3kT/m), with the density-of-states mass. It leaves out capture through excited or hydrogen-like states, other vibrations, Auger capture and light, so a real one can be far larger. The carrier is taken to be in its band, though many oxides trap holes by themselves. A host's atom between the sites, with an empty site beside it, has sometimes just swung aside by about 1 Å, with its bonds whole. A small v is a vacancy.", "notes_with_values_in_HSE06_unless_they_name_another_method": ["Some of these results are doubtful; see the notes after them."], "band_gap_eV": {"HSE06": 7.82, "DD-r²SCAN": 10.58, "HISS": 8.97, "r²SCAN": 6.61}, "level_above_valence_band_eV": {"HSE06": 7.5, "DD-r²SCAN": 9.37, "HISS": 8.31, "r²SCAN": 6.63}, "distance_between_the_minima_u½Å": {"HSE06": 1.55, "DD-r²SCAN": 1.62, "HISS": 1.57, "r²SCAN": 1.53}, "longest_move_of_an_atom_Å": {"HSE06": 0.13, "DD-r²SCAN": 0.11, "HISS": 0.12, "r²SCAN": 0.13}, "part_of_each_relaxation_energy_from_ions_beyond_the_cell_eV": 0.33, "states": [{"charge": -1, "net_spin_μB": 1, "structure_in_HSE06": "One C lies between the sites, with 1 C at 1.49 Å and 2 Si at 1.80 to 1.82 Å. One C lies 0.65 Å from a 2-fold site of O, with 1 C at 1.49 Å and 2 Si at 1.80 to 1.81 Å. A 2-fold site of O is empty, 1.29 Å from the C and 2.75 Å from the C. Those two atoms are 1.49 Å apart.", "relaxation_energy_eV": {"HSE06": 1.07, "DD-r²SCAN": 1.13, "HISS": 1.12, "r²SCAN": 1.05}, "phonon_energy_meV": {"HSE06": 51, "DD-r²SCAN": 51, "HISS": 52, "r²SCAN": 51}, "Huang_Rhys_factor": {"HSE06": 17.0, "DD-r²SCAN": 18.0, "HISS": 18.0, "r²SCAN": 17.0}}, {"charge": -2, "net_spin_μB": 0, "structure_in_HSE06": "One C lies between the sites, with 1 C at 1.60 Å and 2 Si at 1.74 to 1.77 Å. One C lies 0.62 Å from a 2-fold site of O, with 1 C at 1.60 Å and 2 Si at 1.74 to 1.75 Å. A 2-fold site of O is empty, 1.19 Å from the C and 2.78 Å from the C. Those two atoms are 1.60 Å apart.", "relaxation_energy_eV": {"HSE06": 1.05, "DD-r²SCAN": 1.11, "HISS": 1.1, "r²SCAN": 1.02}, "phonon_energy_meV": {"HSE06": 50, "DD-r²SCAN": 50, "HISS": 51, "r²SCAN": 50}, "Huang_Rhys_factor": {"HSE06": 17.0, "DD-r²SCAN": 18.0, "HISS": 18.0, "r²SCAN": 16.0}}], "electron_capture": {"reaction": "C_O–C_O(-1) + e⁻ → C_O–C_O(-2)", "centre": "repulsive", "energy_released_eV": {"HSE06": 0.33, "DD-r²SCAN": 1.21, "HISS": 0.66, "r²SCAN": -0.03}, "barrier_on_the_curves_eV": {"DD-r²SCAN": 0.0, "HISS": 0.04}, "Marcus's_barrier_eV": {"HSE06": 0.13, "DD-r²SCAN": 0.0, "HISS": 0.04, "r²SCAN": 0.27}, "emitted_light_eV": {"DD-r²SCAN": 0.1}, "absorbed_light_that_frees_the_carrier_eV": {"HSE06": 1.39, "DD-r²SCAN": 2.34, "HISS": 1.78, "r²SCAN": 1.02}, "doubts_on_the_cross_section": "With the coupling at C_O–C_O(-1) instead, HSE06 gives 9.8e-23 cm². A point charge overstates the repulsion of so heavy or weakly screened a carrier.", "direct_multiphonon_cross_section_at_300_K_cm²": {"HSE06": 6.5e-24, "DD-r²SCAN": 4.2e-22, "HISS": 1.1e-22, "r²SCAN": "under 1e-24"}, "its_range_among_the_hybrids_in_decades": 1.8, "in_HSE06": {"coupling_eV_per_u½Å": 0.0018, "coupling_taken_at": "C_O–C_O(-2)", "Sommerfeld_factor_at_300_K": 3.5e-05, "coefficient_at_300_K_cm³_per_s": 1.1e-16, "cross_section_cm²": {"150 K": "under 1e-24", "450 K": 5e-23}, "its_activation_energy_near_300_K_eV": 0.14}}, "hole_capture": {"reaction": "C_O–C_O(-2) + h⁺ → C_O–C_O(-1)", "centre": "attractive", "energy_released_eV": {"HSE06": 7.5, "DD-r²SCAN": 9.37, "HISS": 8.31, "r²SCAN": 6.63}, "barrier_on_the_curves_eV": {"HSE06": "over 2.5", "DD-r²SCAN": "over 2.5", "HISS": "over 2.5", "r²SCAN": "over 2.5"}, "Marcus's_barrier_eV": {"HSE06": "over 2.5", "DD-r²SCAN": "over 2.5", "HISS": "over 2.5", "r²SCAN": "over 2.5"}, "emitted_light_eV": {"HSE06": 6.43, "DD-r²SCAN": 8.24, "HISS": 7.19, "r²SCAN": 5.58}, "its_width_at_0_K_eV": {"HSE06": 0.66, "DD-r²SCAN": 0.67, "HISS": 0.67, "r²SCAN": 0.65}, "absorbed_light_that_frees_the_carrier_eV": {"DD-r²SCAN": 10.48}, "doubts_on_the_cross_section": "In HSE06 the capture releases over three times its relaxation energy, where one vibration gives far too little, and other routes usually take over. An attractive centre often captures much faster through its hydrogen-like states.", "direct_multiphonon_cross_section_at_300_K_cm²": {"HSE06": "under 1e-24", "DD-r²SCAN": "under 1e-24", "HISS": "under 1e-24", "r²SCAN": "under 1e-24"}, "in_HSE06": {"coupling_eV_per_u½Å": 0.027, "coupling_taken_at": "C_O–C_O(-1)", "Sommerfeld_factor_at_300_K": 130.0}}, "agreement_between_methods": {"the_level_lies": {"in the gap's upper half": "HSE06, DD-r²SCAN and HISS", "outside the gap": "r²SCAN"}, "the_lower_barrier_on_the_curves_is": {"the electron's": "HSE06, DD-r²SCAN, HISS and r²SCAN"}, "the_electron's_capture_is": {"not inverted": "HSE06, HISS and r²SCAN", "inverted": "DD-r²SCAN"}, "the_hole's_capture_is": {"inverted": "HSE06, DD-r²SCAN, HISS and r²SCAN"}, "range_of_λ_among_the_hybrids_as_percent_of_its_mean": 6}, "atoms_in_HSE06": {"orbital_that_takes_the_carrier": "By Löwdin's projections at x = 0.5 and one k-point, which can make like atoms differ, it has 35% on C2 (mostly p), 34% on C1 (mostly p), 7% on Si4 (mostly p) and 5% on Si1 (mostly p), and 0% on the half of the atoms that is furthest from the defect.", "bonds_and_near_distances_that_change_most_Å_from_-1_to_-2": ["C1–C2 1.485 → 1.600", "Si4–C2 1.811 → 1.745", "Si1–C1 1.802 → 1.742", "Si2–C1 1.819 → 1.768", "Si3–C2 1.800 → 1.751", "Si4–O2 1.650 → 1.681"], "columns": "atom | place at x = 0, in Å from the defect's middle | move to x = 1, in Å | moments at x = 0 and 1, in μB | Bader charges likewise", "nearest_atoms": ["C1 | 0.04 -0.02 -0.12 | 0.07 0.10 0.03 | 0.30 0.00 | -1.77 -2.09", "C2 | -1.20 -0.48 0.56 | -0.04 0.01 0.01 | 0.31 0.00 | -1.79 -2.12", "Si1 | -0.12 1.06 -1.55 | 0.04 0.01 0.04 | 0.07 0.00 | 3.21 3.19", "Si2 | 1.43 -1.08 0.37 | -0.02 0.04 -0.03 | 0.05 0.00 | 3.21 3.19", "Si3 | -0.65 -1.26 2.09 | -0.02 0.04 -0.04 | 0.06 0.00 | 3.22 3.20", "Si4 | -2.94 -0.69 0.11 | 0.03 -0.03 0.02 | 0.08 0.00 | 3.21 3.18", "O1 | -0.96 2.40 -1.13 | 0.01 0.05 -0.06 | 0.01 0.00 | -1.68 -1.69", "O2 | -3.13 -1.94 -0.95 | -0.09 -0.01 -0.02 | 0.02 0.00 | -1.68 -1.69"]}, "curves_in_HSE06": {"columns": "x | Q in u½Å | the cell's energy in eV above its own minimum, of C_O–C_O(-1) | of C_O–C_O(-2). Brackets mark a point that the curve leaves out, as one charge's electrons are changing their state there or before it, and a dash one that wasn't obtained.", "points": ["-1.85 | -2.88 | 2.598 | –", "-1.36 | -2.12 | 1.401 | (3.378)", "-0.89 | -1.39 | 0.602 | (2.410)", "-0.43 | -0.68 | 0.141 | 1.464", "0.00 | 0.00 | 0.000 | 0.717", "0.25 | 0.39 | 0.047 | 0.404", "0.50 | 0.78 | 0.185 | 0.180", "0.75 | 1.17 | 0.416 | 0.045", "1.00 | 1.55 | 0.737 | 0.000", "1.44 | 2.24 | 1.522 | 0.141", "1.91 | 2.97 | 2.661 | 0.600", "2.39 | 3.72 | 4.143 | 1.399", "2.90 | 4.50 | 6.039 | 2.599"]}, "host_crystal": {"primitive_cell_Å": ["4.9192 0.0000 0.0000", "-2.4596 4.2602 0.0000", "0.0000 0.0000 5.4160"], "supercell_matrix": [[-2, 1, 0], [-2, -3, 0], [2, 1, 2]], "nearest_image_Å": 13, "means_over_directions_in_r²SCAN": {"optical_permittivity": 2.4, "static_permittivity": 4.5, "mean_longitudinal_optical_phonon_meV": 124}, "masses_of_one_band_and_valley_in_HSE06": {"electron": {"density_of_states": 0.49, "harmonic_mean": 0.49}, "hole": {"density_of_states": 4.2, "harmonic_mean": 3.0}}}, "notes_on_the_results": {"notes_with_values_in_HSE06_unless_they_name_another_method": ["In C_O–C_O(-1), C has left its site.", "This C_O–C_O(-2) lies 0.26 eV above the lowest that was found at that charge, and so is metastable. The level between the two charges' lowest states is at 7.23 eV from the valence band's edge.", "In C_O–C_O(-2), C has left its site.", "In r²SCAN the level lies outside the gap, so one of the two charges would give up its carrier to a band.", "A level that involves a strongly relaxed state can depend on the cell. "]}, "run_times": ["HSE06 relaxation and search for lower electronic states in our DFT code, 4 runs (144 atoms): 15 to 29 s each on one H100.", "HSE06 in our DFT code: both charges' relaxations, the points of both curves, and the searches for lower electronic states (144 atoms): 118 s on one H100.", "HSE06 relaxation of the perfect supercell, and band edges in the primitive cell, in our DFT code (144 atoms): 15 s on one H200.", "HSE06 electron–phonon couplings with the band edges in our DFT code (144 atoms): 109 s on one H100.", "DD-r²SCAN in our DFT code: both charges' relaxations, the points of both curves, and the searches for lower electronic states (144 atoms): 173 s on one H100.", "DD-r²SCAN relaxation of the perfect supercell, and band edges in the primitive cell, in our DFT code (144 atoms): 14 s on one H200.", "HISS in our DFT code: both charges' relaxations, the points of both curves, and the searches for lower electronic states (144 atoms): 158 s on one H100.", "HISS relaxation of the perfect supercell, and band edges in the primitive cell, in our DFT code (144 atoms): 24 s on one H200.", "r²SCAN in our DFT code: both charges' relaxations, the points of both curves, and the searches for lower electronic states (144 atoms): 581 s on 32 vCPUs (AMD EPYC 9755).", "r²SCAN relaxation of the perfect supercell, and band edges in the primitive cell, in our DFT code (144 atoms): 10 s on 32 vCPUs (AMD EPYC)."]}